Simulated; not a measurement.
{"formula": "Cu3NbSe2S2", "space_group": "Cmm2", "property": "large polarons", "method": {"name": "r²SCAN, by Fröhlich's model and Feynman's solution of it, from the band masses, the Born charges and the vibrations at Γ", "program": "dft", "known_error": "In our tests on six simple semiconductors and halides, the electrons' coupling lay within 20% of the value that follows from measurements in five (listed by Devreese, arXiv:cond-mat/0004497) and was half of it in CuCl (whose measured phonon we took from memory), and holes, edges of d or f bands and compounds of Pb, Bi or Po weren't tested."}, "notes": ["Spin–orbit coupling is left out. Where an edge is made of the levels of Se, other than s levels, it can change that carrier's mass severalfold, and the other values change with the mass.", "Masses are in electron masses, at the polar phonons' energy from each band edge, and α is the Fröhlich coupling. The model leaves out short-range forces, which can trap a carrier whatever its α.", "Here k is in the reciprocal vectors of the cell that is given.", "The remaining notes are on the crystal's structure and ground state.", "r²SCAN puts Cu's and Ag's filled d levels too high, so such a compound's gap is typically 0.6 to 1.1 eV too narrow, and can close."], "caution": "Some of these results are doubtful; see the notes after them.", "values": {"electron_frohlich_coupling": null, "electron_polaron_binding_meV": null, "electron_polaron_mass_m_e": null, "hole_frohlich_coupling": 0.106, "hole_polaron_binding_meV": 4.4, "hole_polaron_mass_m_e": 0.87, "mean_longitudinal_polar_phonon_meV": 42}, "structure": {"cell": {"a": 7.763, "b": 8.004, "c": 5.568}, "sites": [["Cu", "2a", 0, 0, 0], ["Cu", "4c", 0.25, 0.25, 0.4815], ["Nb", "2a", 0, 0, 0.4952], ["Se", "4d", 0.2585, 0, 0.7445], ["S", "4e", 0, 0.2344, 0.2519]], "relaxed_in": "r²SCAN", "starting_structure": "a calculated one from the Materials Project"}, "ground_state": {"method": "r²SCAN", "program": "dft", "energy_above_hull_meV_per_atom": 0, "magnetic_order": "none"}, "notes_on_the_results": {"notes": ["ε∞ is 6.56 and ε₀ is 6.85, and 1/ε∞ − 1/ε₀, as a mean over directions, is 0.00648. The longitudinal polar modes that screen most lie between 22 and 53 meV.", "Electrons, at the zone-boundary point k = (0, 0, 0.5): the conductivity mass is 1.1, and α uses ⟨√m⟩² = 1.2. Summed over the polar modes, α is 0.13, and with a mean phonon of 42 meV the length √(ħ/2mω) is 8.8 Å. The polaron is bound by 5.4 meV, and its mass is 1.2. None of these numbers for the electrons counts as a value, since in r²SCAN another valley at the zone-boundary point k = (0.5, 0.5, 0), or a flat stretch of the band, lies within 0.05 eV of their edge, and the model leaves that out.", "Holes, at the zone-boundary point k = (0, 1, 0.5): the conductivity mass is 0.85, and α uses ⟨√m⟩² = 0.79, over 2 bands. Summed over the polar modes, α is 0.11, and with a mean phonon of 42 meV the length √(ħ/2mω) is 10.7 Å. The polaron is bound by 4.4 meV, and its mass is 0.87. By direction and band, the masses run from about 0.46 to 1.4 or more, so one mass stands for them only roughly.", "Each band within 0.12 eV of an edge is calculated out to 0.4 Å⁻¹ from it, and interpolated smoothly between the calculated directions. The conductivity mass is from the carriers' mean squared speed in those bands, by Boltzmann's weights. Their kT is set to two fifths of the phonons' energy, so that a parabolic band's current would be carried at that energy.", "For the coupling and the range of masses, a band is taken as a parabola in each direction, which understates α and the polaron's mass where it flattens further out. Where it doesn't reach the phonons' energy, the parabola is fitted where it comes nearest to that, and is rough. In the coupling, a split-off band counts by its Boltzmann factor at 300 K, or is left out if it's over 0.04 eV away and flat in some direction. A polaron's mass is the conductivity mass times the factor that Feynman's whole solution gives for the ellipsoid that best fits its band."]}, "run_times": {"this_property": ["r²SCAN DFPT Γ-point phonons, permittivity and Born charges with their ground state (8 atoms, 96 k-points, further k-points of its own for the field's response): 42 s on 16 vCPUs (AMD EPYC).", "r²SCAN single point with band energies, 7 runs (8 atoms, 48 k-points): from 7 s (bands at 5 k-points) to 29 s (bands at 56 k-points) on 4 vCPUs (AMD EPYC), summing to 1.7 min.", "Together these used 18 vCPU-minutes."]}}